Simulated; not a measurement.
{"formula": "BaAl4Se7", "space_group": "Pc", "property": "an insulator's quasiparticle gap, as photoemission measures it", "method": {"name": "a repeat of G₀W₀, starting from the crystal as relaxed in r²SCAN+rVV10", "program": "VASP 6.6.1", "settings": {"start": "r²SCAN"}, "as_run": ["G₀W₀ was repeated only on a coarser k-mesh and with the smaller bases, with no estimate of the repeat's own error. The corrections for finer meshes and for the largest basis are our DFT code's in both results, and are unchecked."], "by_quantity": ["band gap, least direct gap: G₀W₀ from r²SCAN"], "the_first_calculation_in_general": "One step of many-body perturbation theory corrects a starting functional's band edges for screened exchange and correlation. Excitons, phonons and spin–orbit coupling, which usually lower absorption edges, are left out. Started from r²SCAN it averaged 0.1 eV above 24 simple solids' measured gaps, and started from HSE06 0.3, scattering by 0.2. From r²SCAN, shallow filled d levels left gaps too narrow, by 1.4 eV in CuCl and 0.5 in ZnO, probably partly because our basis is incomplete. Our DFT code calculates the quasiparticle levels. Our own scripts extrapolate them in plane waves and k-points, interpolate the corrections onto the crystal's denser bands, and for heavy atoms may estimate spin–orbit coupling from its effect in r²SCAN."}, "notes": ["VASP repeated G₀W₀ from r²SCAN on the ground state's structure, with its own PAW files, on 2 k-points. VASP also repeated the runs that extrapolate the basis, up to a cutoff of 165 eV in the screening, on a coarse mesh. The corrections for finer meshes and higher cutoffs are our DFT code's."], "caution": "Some of these results are doubtful; see the notes after them.", "values": {"band_gap_by_G₀W₀_from_r²SCAN_in_eV": 4.15, "least_direct_gap_by_G₀W₀_from_r²SCAN_in_eV": 4.15, "excess_of_the_least_direct_gap_over_the_band_gap_by_G₀W₀_from_r²SCAN_in_eV": 0}, "structure": {"cell": {"a": 7.652, "b": 6.523, "c": 14.704, "beta": 121.17}, "sites": [["Ba", "2a", 0, 0.1444, 0], ["Al", "2a", 0.0739, 0.3452, 0.3184], ["Al", "2a", 0.3296, 0.1345, 0.8209], ["Al", "2a", 0.559, 0.338, 0.3051], ["Al", "2a", 0.5652, 0.4882, 0.0445], ["Se", "2a", 0.0025, -0.0003, 0.2673], ["Se", "2a", 0.2393, 0.394, 0.5025], ["Se", "2a", 0.2402, 0.4791, 0.739], ["Se", "2a", 0.4703, 0.0125, 0.2253], ["Se", "2a", 0.5596, 0.1358, 0.0061], ["Se", "2a", 0.7481, 0.4745, 0.7401], ["Se", "2a", 0.7788, 0.3522, 0.4913]], "relaxed_in": "r²SCAN+rVV10", "starting_structure": "a measured one from the Crystallography Open Database"}, "notes_on_the_results": {"notes": ["Band gap by G₀W₀: 4.15 eV with VASP's runs in place of those of our DFT code, against 4.12 from our DFT code alone.", "G₀W₀ was repeated only on a coarser k-mesh and with the smaller bases, with no estimate of the repeat's own error. The corrections for finer meshes and for the largest basis are our DFT code's in both results, and are unchecked."]}, "run_times": {"this_calculation": ["VASP, G₀W₀@r²SCAN quasiparticle energies with their ground state, 3 runs (24 atoms, 2 k-points): from 20 min (1,740 bands, 105 eV screening cutoff) to 2.8 h (3,240 bands, 165 eV screening cutoff) on 60 vCPUs (Intel Xeon), summing to 3.9 h."]}}